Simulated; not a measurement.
{"formula": "Sr3V(BO3)3", "space_group": "R-3", "property": "relaxed structure and formation energy", "method": {"name": "r²SCAN+U (U = 1 eV on V)", "program": "dft", "known_error": "On oxides and halides with a U in our tests, it missed measured formation enthalpies by 0.03 eV per atom and volumes by 1% on average. Its competing phases and elements may have used any of our builds. Put on one zero, their energies agreed within 0.13 meV per atom in nine of ten, but about one magnetic run in fifty ended in another state."}, "notes": ["A learned potential took the relaxation's first steps, and DFT finished it. No distortion of lower symmetry was looked for, except any that an order of spins or orbitals brings, so the crystal may be unstable against one.", "The hull is built from a list of measured and predicted phases of these elements, in the same method. Most of those were relaxed by a learned potential and then loosely by DFT, which in a few left the potential's cell as it was.", "The energies of the metals with a U, and of O₂, F₂ and Cl₂, each have a shift that is fitted to measured formation enthalpies.", "A label such as V1 counts that element's sites, in the structure's order.", "The formation energy is relative to fcc Sr (ferromagnetic in r²SCAN, unlike the real metal; the moments lower that metal by about 8 meV per Sr atom), V's fitted energy, α-rhombohedral B and O₂'s fitted energy.", "Our list of phases has no other structure of this formula, so none was compared.", "In our tests on oxides, the gap in r²SCAN with a U missed measured ones by 0.5 eV on average, and was about as often too wide as too narrow.", "r²SCAN+U can choose the wrong magnetic order, or give one to a crystal that really has none."], "caution": "Some of these results are doubtful; see the notes after them.", "values": {"formation_energy_eV_per_atom": -3.032, "energy_above_hull_meV_per_atom": 0, "band_gap_eV": 1.53, "gap_is_direct": false, "least_direct_gap_eV": 1.54, "density_g_per_cm3": 4.32, "volume_Å3_per_atom": 11.78, "magnetic_order": "ferromagnetic", "kind_of_order_is_decided_in_this_method": false, "net_moment_μB_per_formula_unit": 2.0, "dimensions_of_bonding": 3, "is_polar": false, "nearest_neighbours_Å": {"B–O": 1.36, "V–O": 2.01, "Sr–O": 2.52}, "neighbours": {"Sr": "9 O at 2.52 to 2.77 Å [1 more O at 3.43 Å]", "V1": "6 O at 2.06 Å [VO₆ octahedron, angles 87 to 93°]", "V2": "6 O at 2.01 Å [VO₆ octahedron, angles 86 to 94°]", "B": "3 O (1 at 1.36 and 2 at 1.39 Å)", "O1": "1 B at 1.36 Å and 4 Sr at 2.52 to 2.77 Å", "O2": "1 B at 1.39 Å, 1 V at 2.06 Å (B–O–V 113°) and 2 Sr at 2.55 and 2.75 Å", "O3": "1 B at 1.39 Å, 1 V at 2.01 Å (B–O–V 135°) and 3 Sr (1 at 2.64, 1 at 2.74 and 1 at 2.76 Å)"}, "shortest_distances_of_other_pairs_Å": {"Sr–B": 2.87, "Sr–V": 3.35, "Sr–Sr": 3.79}, "lowest_mixture_of_other_formulas": [{"formula": "Sr3(BO3)2", "space_group": "R-3c", "share_of_atoms": 0.516, "formation_energy_eV_per_atom": -3.178, "structure_is_from": "the Materials Project"}, {"formula": "SrB2O4", "space_group": "P2_1/c", "share_of_atoms": 0.328, "formation_energy_eV_per_atom": -3.008, "structure_is_by_analogy": true}, {"formula": "V2O3", "space_group": "C2/c", "share_of_atoms": 0.156, "formation_energy_eV_per_atom": -2.517, "structure_is_from": "the Materials Project"}], "energy_above_that_mixture_meV_per_atom": -13}, "structure": {"cell": {"a": 12.002, "c": 9.068}, "sites": [["Sr", "18f", 0.0397, 0.4721, 0.306], ["V", "3a", 0, 0, 0], ["V", "3b", 0, 0, 0.5], ["B", "18f", 0.0551, 0.1875, 0.2319], ["O", "18f", 0.0099, 0.2652, 0.1838], ["O", "18f", 0.0276, 0.8796, 0.1383], ["O", "18f", 0.0486, 0.159, 0.3809]], "relaxed_in": "r²SCAN+U (U = 1 eV on V)", "before_relaxation": {"source": "a guess, made by putting other elements into another crystal's structure, and relaxing or resizing it with learned potentials", "space_group": "R-3", "cell": {"a": 12.024, "c": 9.056}, "sites": [["Sr", "18f", 0.0396, 0.4726, 0.3055], ["V", "3a", 0, 0, 0], ["V", "3b", 0, 0, 0.5], ["B", "18f", 0.0546, 0.1865, 0.2325], ["O", "18f", 0.0071, 0.2625, 0.1848], ["O", "18f", 0.028, 0.8802, 0.1378], ["O", "18f", 0.0508, 0.1599, 0.3822]]}}, "notes_on_the_results": {"notes": ["Through its 9 O, Sr shares faces with 2 Sr and 1 V, edges with 5 Sr and 3 B, and corners with 4 Sr, 2 V and 3 B. Through its 6 O, V1 shares corners with 12 Sr and 6 B. Through its 6 O, V2 shares faces with 6 Sr, and corners with 6 B. Through its 3 O, B shares edges with 3 Sr, and corners with 3 Sr and 2 V.", "The SrB₂O₄ in the mixture lies 7 meV per atom below a measured form, which is in space group Pbcn (COD 2004652).", "The relaxed crystal is itself among the listed phases, one built by analogy with a form of Sr₃ScB₃O₉.", "The magnetic order is undecided, since the lowest states are too close to rank with confidence.", "Occupations of the d shells' natural orbitals, out of 1 for each spin, with U = 1 eV on V: V1, majority 0.99 × 2, 0.23 × 2, 0.13 and minority 0.20 × 2, 0.09, 0.06 × 2; V2, majority 0.99 × 2, 0.24 × 2, 0.10 and minority 0.21 × 2, 0.08 × 3.", "The electrons with a U may settle in several states, and this is the lowest that a search found in this cell.", "The band gap is indirect, from Γ to a point near k = (1, 0, 0.01). Both edges of the gap belong to the majority spin. The least direct gap within one spin lies at the zone-boundary point k = (0.5, 0.5, 0). Here k is in the reciprocal axes of the conventional cell."]}, "run_times": {"relaxation_and_ground_state": ["The learned potential PET-OMat, first guess at the structure, which DFT may not use (32 atoms): 12 s on 4 vCPUs (AMD EPYC).", "r²SCAN+U single point, 7 runs (32 atoms, spin-polarised): from 14 s (3×3×3 k-mesh, light settings) to 23 s (3×3×3 k-mesh) on 4 vCPUs (AMD EPYC), summing to 2.1 min.", "r²SCAN+U single point, 9 runs (spin-polarised): from 11 s (32 atoms, 32 k-points, light settings) to 2.1 min (64 atoms, 64 k-points) on 16 vCPUs (AMD EPYC), summing to 5.2 min.", "r²SCAN+U search for the lowest filling of the orbitals, 2 runs (32 atoms, 2×2×2 k-mesh, spin-polarised, light settings): 15 s to 2.1 min each on 4 vCPUs (AMD EPYC).", "r²SCAN+U relaxation (32 atoms, 3×3×3 k-mesh, spin-polarised, 6 steps): 18 s on 16 vCPUs (AMD EPYC).", "r²SCAN+U single point (32 atoms, 3×3×3 k-mesh, light settings): 23 s on 4 vCPUs (AMD EPYC).", "r²SCAN+U single point with band energies, 2 runs (32 atoms, 128 k-points, spin-polarised): 38 s (bands at 38 k-points) and 53 s (bands at 51 k-points) on 16 vCPUs (AMD EPYC).", "Together these used 2.2 vCPU-hours."]}}